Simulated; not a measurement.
{"subject": "Segregation of O in place of N to the Σ5 (310)[001] symmetric tilt boundary of TiN (rock salt)", "series": ["Guests in place of N at the Σ5 (310)[001] symmetric tilt boundary of TiN (rock salt), in which the guest changes", "O in place of N at the grain boundaries of TiN (rock salt), in which the boundary changes"], "method": "Plane-wave PAW r²SCAN, at a cutoff of 540 eV, with no spin–orbit coupling, zero-point energy or entropy. The periodic cell has 152 sites and one guest for every 0.57 nm² of the boundary, 7.9 Å from its images. Its size is fixed, and its second boundary, whose atoms are held, is 13.4 Å away. The learned potential PET-MAD proposed forms at the boundary from 42 starts. r²SCAN relaxed 5 of those forms, mostly the likeliest to be lowest. The perfect crystal, in a cell of 128 sites, was searched likewise. Throughout, the perfect crystal included, the guest replaces one N atom. It may prefer another sort of site, which isn't compared here. A guest beside a vacancy wasn't tried, and a large one may lie lower there. Relaxations ran to 0.015 eV/Å, looser than the program's default, on 6 k-points with a Gaussian smearing of 0.25 eV. Each energy is a single point on 36 k-points, at a smearing of 0.15 eV, with a search for lower electronic states, extrapolated to no smearing. In those the program solves a few k-points and interpolates to the rest, which isn't its default, and the search's trials take a coarser mesh. The other cells' meshes are about as dense. The other methods are such single points on r²SCAN's lowest structures, scaled to their own volume of TiN: PBEsol (510 eV, lengths × 0.9931) and RPBE (510 eV, lengths × 1.01). Neighbours are an element's atoms up to 1.25 times as far as its nearest. A segregation energy is a form's energy less that of the guest's lowest form in the perfect crystal, so a negative one means that the boundary binds it. Whether the guest would dissolve or precipitate isn't tested.", "known_errors": "In our tests on 6 cases in conducting compounds, twice the area moved the lowest segregation energy by 0.03 eV on average (3% of the mean size, and at most 0.05 eV), and the change in the work of separation by 0.02 eV on average (2% of the mean size, and at most 0.03 eV). Harder searches on other potentials found a form over 0.05 eV lower, in the bulk or at the boundary, in 1 of 20 random cases, and on the faces in 1 of 20. The wider cells were of NiAl, RuAl and TiN, the searches were in those, ZrN and TaN, and neither had a silicide or an antisite.", "lab_check": "Too few measurements could be compared to pass or fail our segregation energies in conducting compounds. Against the only one, a loosely measured free energy in NiAl, r²SCAN bound the guest too strongly, by 438% of the measured size.", "clean_boundary": {"method": "r²SCAN", "crystal": "rock salt", "sigma": 5, "disorientation_deg": 36.87, "energy_J_m2": 1.994, "excess_volume_A": 0.64, "work_of_separation_J_m2": 2.0, "roomiest_hole_radius_A": 2.1, "roomiest_hole_radius_in_the_bulk_A": 1.83, "repeat_in_coincidence_cells": 1, "found_by": "A search of 609 trials on interatomic potentials, ranked by the learned PET-MAD, varied the grains' slide, the boundary's number of atoms and its repeat, at the crystal's composition. r²SCAN relaxed the lowest candidates, and this is the lowest of those that ended soundly, or the simplest that ties with it. Another form lies within 3% of its energy."}, "in_the_perfect_crystal": [{"form": "in place of N", "r²SCAN": {"site_without_the_guest": {"neighbours": "6 Ti at a mean 2.12 Å", "Voronoi_volume_A3": 9.5}, "guest_to_neighbours_A": {"Ti": [2.2, 2.2, 2.21, 2.21, 2.21, 2.21], "N": [2.98, 2.98, 2.98, 2.98, 2.98, 2.98, 2.98, 2.98, 2.98, 2.98, 2.98, 2.98]}, "guest_Voronoi_volume_A3": 10.6, "largest_move_of_the_host_A": 0.09, "guest_Bader_charge_e": -1.46}}], "at_the_boundary": [{"form": "in place of N, 2.1 Å from the plane", "such_places_per_nm2": 7.06, "r²SCAN": {"site_without_the_guest": {"neighbours": "5 Ti at a mean 2.08 Å", "Voronoi_volume_A3": 10.8}, "guest_to_neighbours_A": {"Ti": [2.05, 2.16, 2.18, 2.22, 2.22], "N": [2.82, 2.85, 2.85, 2.9, 2.9, 2.96, 2.96, 2.98, 2.98, 3.12]}, "guest_Voronoi_volume_A3": 11.7, "largest_move_of_the_host_A": 0.12, "guest_Bader_charge_e": -1.4, "segregation_energy_eV": -0.63}}, {"form": "in place of N, 0.7 Å from the plane (the roomiest site)", "such_places_per_nm2": 7.06, "r²SCAN": {"site_without_the_guest": {"neighbours": "5 Ti at a mean 2.12 Å and 9 N at a mean 2.99 Å", "Voronoi_volume_A3": 11.2}, "guest_to_neighbours_A": {"Ti": [2.08, 2.21, 2.21, 2.31, 2.31], "N": [2.82, 2.91, 2.92, 2.93, 2.99, 2.99, 3.07, 3.07, 3.07]}, "guest_Voronoi_volume_A3": 12.5, "largest_move_of_the_host_A": 0.25, "guest_Bader_charge_e": -1.41, "segregation_energy_eV": -0.62}}, {"form": "in place of N, 3.3 Å from the plane", "such_places_per_nm2": 7.06, "r²SCAN": {"site_without_the_guest": {"neighbours": "6 Ti at a mean 2.18 Å and 12 N at a mean 3.01 Å", "Voronoi_volume_A3": 10.2}, "guest_to_neighbours_A": {"Ti": [2.17, 2.2, 2.22, 2.22, 2.25, 2.62], "N": [2.9, 2.94, 2.96, 2.96, 2.97, 2.98, 2.98, 2.99, 3.0, 3.0, 3.12, 3.12]}, "guest_Voronoi_volume_A3": 11.4, "largest_move_of_the_host_A": 0.14, "guest_Bader_charge_e": -1.44, "segregation_energy_eV": -0.42}}, {"form": "in place of N, 1.2 Å from the plane", "such_places_per_nm2": 7.06, "r²SCAN": {"site_without_the_guest": {"neighbours": "6 Ti at a mean 2.16 Å", "Voronoi_volume_A3": 10.3}, "guest_to_neighbours_A": {"Ti": [2.12, 2.21, 2.21, 2.32, 2.33, 2.37]}, "guest_Voronoi_volume_A3": 11.8, "largest_move_of_the_host_A": 0.28, "guest_Bader_charge_e": -1.47, "segregation_energy_eV": 0.2}}, {"form": "in place of N, 2.6 Å from the plane (the tightest site)", "such_places_per_nm2": 7.06, "r²SCAN": {"site_without_the_guest": {"neighbours": "6 Ti at a mean 2.11 Å", "Voronoi_volume_A3": 9.4}, "guest_to_neighbours_A": {"Ti": [2.12, 2.14, 2.18, 2.22, 2.23, 2.25]}, "guest_Voronoi_volume_A3": 10.4, "largest_move_of_the_host_A": 0.11, "guest_Bader_charge_e": -1.46, "segregation_energy_eV": 0.31}}], "lowest_form": {"segregation_energy_eV": {"r²SCAN": -0.63, "PBEsol": -0.64, "RPBE": -0.57}, "agreement": "The methods agree on the sign. In r²SCAN, PBEsol and RPBE the boundary binds the guest. They span 0.07 eV, or 11% of the largest."}, "cohesion": {"method": "The cell is parted at the weakest cut that was found for the clean boundary (others may be as weak) by 13 Å of vacuum, with a dipole correction, and relaxed. The change in the work of separation is the guest's energy on the faces less that in its lowest form at the boundary (Rice and Wang's measure), so a positive one strengthens it and a negative one embrittles it. This is ideal brittle parting, with no plasticity, and it matters only as far as the guest gathers there. r²SCAN relaxed 2 of the potential's forms on the faces.", "lab_check": "Too few measurements could be compared to pass or fail our changes to cohesion in conducting compounds. r²SCAN had the right sign for 0 of 2 guests that mechanical tests find to strengthen NiAl's boundaries, or for 2 of 2 with the guest left where the cut finds it. No other compound was checked.", "with_the_guest_in_its_lowest_form_on_or_just_under_either_face": {"form": "in place of N, in the outermost plane of a face that ends in N and Ti", "r²SCAN": {"site_without_the_guest": {"neighbours": "4 Ti at a mean 2.10 Å"}, "guest_to_neighbours_A": {"Ti": [2.06, 2.17, 2.21, 2.21]}, "largest_move_of_the_host_A": 0.09, "guest_Bader_charge_e": -1.4, "change_in_work_function_eV": -0.29, "segregation_energy_eV": -0.71}, "change_in_work_of_separation_eV_per_guest": {"r²SCAN": -0.09, "PBEsol": -0.18, "RPBE": -0.15}, "at_this_coverage": {"r²SCAN": {"J_m2": -0.03, "percent_of_the_clean_work": -1.3}}, "agreement": "The methods agree on the sign. In r²SCAN, PBEsol and RPBE it lowers the work of separation of the boundary. They span 0.09 eV, or 50% of the largest."}, "with_the_guest_left_where_that_cut_finds_it": {"form": "in place of N, 1.4 Å beneath the outermost plane of a face that ends in N and Ti, though open to the vacuum", "r²SCAN": {"site_without_the_guest": {"neighbours": "5 Ti at a mean 2.09 Å"}, "guest_to_neighbours_A": {"Ti": [2.08, 2.12, 2.19, 2.21, 2.21]}, "largest_move_of_the_host_A": 0.13, "guest_Bader_charge_e": -1.43, "change_in_work_function_eV": -0.04, "segregation_energy_eV": -0.23}, "change_in_work_of_separation_eV_per_guest": {"r²SCAN": 0.4, "PBEsol": 0.35, "RPBE": 0.36}, "at_this_coverage": {"r²SCAN": {"J_m2": 0.11, "percent_of_the_clean_work": 5.7}}, "agreement": "The methods agree on the sign. In r²SCAN, PBEsol and RPBE it raises the work of this parting, which isn't the easiest. They span 0.05 eV, or 13% of the largest."}}, "structure": {"about": "The lowest form at the boundary, relaxed in r²SCAN, in Å, from the guest outwards. The boundary is normal to z.", "cell": [[4.232, 6.692, 0.0], [-4.232, 6.692, 0.0], [0.0, 0.0, 26.702]], "atoms": "O 0.00 0.00 0.00; Ti 0.00 -0.68 -1.94; Ti 0.00 -1.83 1.14; Ti 0.00 2.13 -0.47; Ti -2.22 -0.02 0.00; Ti 2.22 -0.02 0.00; N 0.00 -0.57 2.76; N 0.00 -2.62 -1.12; N 0.00 1.37 -2.50; N -2.11 -0.64 -1.88; N 2.11 -0.64 -1.88; N -2.11 2.03 -0.44; N 2.11 2.03 -0.44; N -2.11 -1.87 0.96; N 2.11 -1.87 0.96; N 0.00 2.74 1.49; Ti 2.10 1.41 -2.49; Ti -2.10 1.41 -2.49; Ti -2.09 -2.64 -1.14; Ti 2.09 -2.64 -1.14; Ti 2.11 -0.52 2.82; Ti -2.11 -0.52 2.82; Ti 0.00 1.61 3.22; Ti -2.10 2.77 1.46; Ti 2.10 2.77 1.46; N 0.00 -1.31 -3.88; N 0.00 -3.91 1.50; N 0.00 4.04 -1.14; N 2.12 1.50 3.33; N -2.12 1.50 3.33; Ti 0.00 0.70 -4.53; Ti -2.13 -1.29 -3.85; Ti 2.13 -1.29 -3.85; Ti 0.00 -3.33 -3.22; Ti 0.00 3.36 -3.22; Ti 0.00 -4.64 -0.46; Ti 0.00 -1.30 4.72; Ti 0.00 4.92 1.12; N -2.11 -3.30 -3.18; N 2.11 -3.30 -3.18; N -2.12 0.70 -4.53; N 2.12 0.70 -4.53; N 2.12 -1.28 4.72; N -2.12 -1.28 4.72; N 0.00 -3.31 4.25; N 0.00 3.38 4.25; N 0.00 0.72 5.42; Ti 2.11 -3.34 4.30; Ti -2.12 -3.34 4.30; N 0.00 2.72 -5.18; Ti 2.12 0.72 5.43; Ti -2.12 0.72 5.43; N 0.00 -5.31 -2.51; Ti 0.00 -5.08 3.20; Ti 0.00 -1.96 -5.84; Ti 2.12 2.70 -5.22; Ti -2.12 2.70 -5.22; Ti 0.00 6.00 -1.92; N 0.00 -3.97 -5.18; N 0.00 0.03 -6.55; N -2.12 -1.98 -5.88; N 2.12 -1.98 -5.88; N 0.00 5.38 -3.89; N 0.00 -6.68 0.04; N 0.00 6.11 2.79; Ti 0.00 2.70 6.19; Ti -2.12 -0.01 -6.57; Ti 2.12 -0.01 -6.57; N 2.12 2.72 6.16; N -2.12 2.72 6.16; N 0.00 -1.95 6.79; Ti 0.00 5.39 4.71; Ti -2.11 -1.92 6.78; Ti 2.11 -1.92 6.78; Ti 0.00 -3.99 6.19; Ti 0.00 2.07 -7.15; Ti 0.00 0.03 7.49; Ti 0.00 -5.98 -4.53; Ti 0.00 4.73 -5.85; N 2.12 0.06 7.46; N -2.12 0.06 7.46; N -2.12 2.05 -7.18; N 2.12 2.05 -7.18; N 0.00 -5.97 5.43; N 0.00 4.74 6.80; N 0.00 -2.64 -7.92; N 0.00 2.04 8.17; Ti 0.00 -4.62 -7.15; Ti -2.11 -2.64 -7.92; Ti 2.11 -2.64 -7.92; Ti 2.12 2.06 8.13; Ti -2.12 2.06 8.13; Ti 0.00 -0.62 -8.63; N 0.00 4.05 -7.92; N -2.12 -0.64 -8.63; N 2.12 -0.64 -8.63; Ti 0.00 -2.63 8.81; N 0.00 1.39 -9.10; N 0.00 -6.67 -6.55; N 0.00 -4.65 8.17; Ti 2.11 1.42 -9.05; Ti -2.12 1.42 -9.05; N 2.12 -2.63 8.82; N -2.12 -2.63 8.82; N 0.00 -0.62 9.46; Ti 0.00 4.06 8.81; Ti -2.12 -0.63 9.50; Ti 2.12 -0.63 9.50; Ti 0.00 -6.66 7.50; Ti 0.00 1.40 10.14; N 2.12 1.37 10.17; N -2.12 1.37 10.17; N 0.00 -5.30 -9.10; Ti 0.00 6.07 -8.63; Ti 0.00 3.14 -10.15; N 0.00 -1.34 -10.56; Ti 0.00 -3.55 -10.15; N -2.12 3.28 -10.03; N 2.12 3.28 -10.03; Ti -2.12 -1.39 -10.52; Ti 2.12 -1.39 -10.52; N 0.00 6.08 9.46; N 0.00 -3.31 10.83; N 0.00 3.38 10.84; Ti 0.00 -5.29 10.14; Ti 0.00 -1.27 11.44; Ti -2.12 -3.35 10.85; Ti 2.12 -3.34 10.85; N -2.12 -1.29 11.47; N 2.12 -1.29 11.47; N 0.00 5.35 -10.56; N 0.00 2.00 -11.86; N 0.00 0.71 12.20; Ti -2.12 1.95 -11.90; Ti 2.12 1.96 -11.90; Ti 0.00 -0.20 -12.27; Ti 2.12 0.71 12.20; Ti -2.12 0.71 12.20; N -2.12 -0.07 -12.39; N 2.12 -0.07 -12.39; Ti 0.00 5.42 11.44; N 0.00 -4.69 -11.86; Ti 0.00 2.73 12.92; N -2.12 2.71 12.91; N 2.12 2.71 12.91; N 0.00 -1.95 -13.32; Ti 0.00 -3.97 12.92; N 0.00 -5.99 12.20; Ti -2.11 -1.92 13.34; Ti 2.12 -1.92 13.34; Ti 0.00 6.49 -12.27; N 0.00 4.74 -13.32"}, "run_times": ["relaxations with the learned potential PET-MAD, which propose the guest's sites, 3 runs (128 to 152 atoms): 62 to 159 s each on 16 vCPUs (AMD EPYC, Intel Xeon).", "r²SCAN relaxation, 13 runs (128 to 152 atoms): 116 to 677 s each on 8 vCPUs (AMD EPYC, Intel Xeon).", "r²SCAN single point, with a search for lower electronic states, in the DFT code, 2 runs (128 atoms): 33 to 39 s each on one H200.", "PBEsol stresses of the perfect crystal, for its lattice, in the DFT code (2 atoms): 5 s on 16 vCPUs (AMD EPYC).", "PBEsol single point, with a search for lower electronic states, in the DFT code, 2 runs (128 atoms): 22 to 24 s each on one H200.", "RPBE stresses of the perfect crystal, for its lattice, in the DFT code (2 atoms): 5 s on 16 vCPUs (AMD EPYC).", "RPBE single point, with a search for lower electronic states, in the DFT code, 4 runs (128 to 152 atoms): 20 to 37 s each on one H100.", "RPBE single point, with a search for lower electronic states, in the DFT code (128 atoms): 25 s on one H200.", "r²SCAN single point, with a search for lower electronic states, in the DFT code, 7 runs (152 atoms): 762 to 2,551 s each on 16 vCPUs (AMD EPYC, Intel Xeon).", "PBEsol single point, with a search for lower electronic states, in the DFT code, 2 runs (152 atoms): 411 to 828 s each on 16 vCPUs (AMD EPYC, Intel Xeon).", "RPBE single point, with a search for lower electronic states, in the DFT code, 2 runs (152 atoms): 1,047 to 1,296 s each on 16 vCPUs (Intel Xeon).", "r²SCAN single point, with a search for lower electronic states, in the DFT code, 2 runs (152 atoms): 59 to 62 s each on one H100.", "PBEsol single point, with a search for lower electronic states, in the DFT code, 3 runs (152 atoms): 32 to 34 s each on one H100."]}